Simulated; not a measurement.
{"material": "CaCuIn2", "space_group": "Cmcm (63)", "method": "Plane-wave PAW DFT in our DFT code, on a perfect, fully ordered crystal, which may really be disordered, or stable only at another pressure or temperature. The main method, r²SCAN, relaxed it at 0 K within its space group, and searched its primitive cell for a lower electronic or magnetic state. Its Fermi surface is in r²SCAN, PBEsol, LAK (the meta-GGA of Lebeda, Aschebrock and Kümmel), HSE06 and r²SCAN with spin–orbit coupling, all from that structure and any moments, with no further search. Spin–orbit coupling is left out unless it's named. The interpolated bands were cut into sheets at a row of energies, for a thermal mean at 295 K, and Chambers's formula was summed over the electrons' semiclassical orbits on them, without magnetic breakdown. Except in any section on phonons, the scattering isn't calculated. Every state is assumed to have either the same mean free path λ or the same relaxation time, whose size then cancels from the weak-field Hall coefficient. In r²SCAN with spin–orbit coupling the sheets are the program's coarser ones, since the run with the usual ones failed. The Hall tensors for assumed scattering in r²SCAN with spin–orbit coupling, at 295 K, and any bands' parts of them, come instead from further runs, in which our own code summed the weak-field limit of Chambers's formula over the sheets' triangles, with no orbits. Those sheets were cut at the usual accuracy, though in r²SCAN with spin–orbit coupling without the program's optional refinement.", "definitions": "The Hall tensor R is that of E = (R B) × J, and is negative for electrons. Its mean is a third of its trace. The Hall density is 1/|eR|, from that mean, and counts the carriers only for a single round pocket. ρλ is the resistivity times an equal path, and its mean is that of the mean conductivity. The Hall mobility is the size of the mean R over the mean resistivity, so in an anisotropic metal it mixes directions. It's left out where the anisotropy is extreme, or puts it above the mobility for every choice of axes. The ballistic conductance is per area of the named plane. x lies along a, y in the plane of a and b, and z at right angles to both.", "tests": "Our tests, as shares of a Hall tensor's largest component (or of 0.5e-10 m³/C, if that is more), for assumed scattering: in the main method, finer meshes and sheets moved about 4,000 metals' tensors at 0 K by a median 0.3%, about one in 100 by over 10%, and the worst by 56%. Our own sum over the triangles stands in for the orbits where the usual sheets failed, where ρλ differs over tenfold between directions, or where the tensors at 0 and 295 K lie very far apart. In PBEsol, VASP with BoltzTraP2 repeated 131 cells of up to 8 atoms within a median 2.5% for equal paths and 5% for equal times, though a tenth were over about 20% off, and the worst 73%. The finer settings moved the mean transverse magnetoresistance at 100 T nm by a median 0.3% of itself and up to 20%, where it's over 0.001%. HSE06's k-mesh is twice as coarse as the others', and neither it nor the phonons' meshes were tested.", "lab_check": "Our Hall coefficients missed their lab check, which was fixed beforehand for equal paths. In 15 nonmagnetic compounds at room temperature, two of them silicides and none an aluminide, the main method's differed from the measured ones by a median 59%, with one sign wrong, and 5 of 14 elements' signs were wrong too. For equal times the compounds' differed by 57%, with no sign wrong. With the phonons' own scattering they differed by 39%, with no sign wrong, in the 14 that gave a value. Most of the measurements are of films or were read off figures, and three doubtful ones were left out. Other studies of three of our worst misses, which we looked for only afterwards, differ from those used by up to tenfold and lie nearer to ours, so these figures may overstate our errors up to twofold.", "series": ["Crystals in Cmcm with 2 Ca, 4 In and 2 X in the primitive cell: Hall coefficients"], "doubts": ["Some of these results are doubtful; see the notes after them."], "with_the_phonons'_scattering": "Its phonons weren't calculated, so its stability is unchecked too.", "Hall_coefficient_at_295_K_for_assumed_scattering_1e-10_m3_C": {"r²SCAN": {"equal_mean_free_paths": {"field along a": -3.14, "field along b": 3.23, "field along c": 2.58, "mean": 0.891}, "equal_relaxation_times": {"field along a": -2.08, "field along b": 5.13, "field along c": 4.37, "mean": 2.47}}, "PBEsol": {"equal_mean_free_paths": {"field along a": -3.02, "field along b": 3.43, "field along c": 2.53, "mean": 0.982}, "equal_relaxation_times": {"field along a": -1.72, "field along b": 4.73, "field along c": 4.31, "mean": 2.44}}, "LAK": {"equal_mean_free_paths": {"field along a": -3.15, "field along b": 2.97, "field along c": 2.44, "mean": 0.753}, "equal_relaxation_times": {"field along a": -1.95, "field along b": 5.3, "field along c": 4.27, "mean": 2.54}}, "HSE06": {"equal_mean_free_paths": {"field along a": -3.07, "field along b": 3.45, "field along c": 2.61, "mean": 0.998}, "equal_relaxation_times": {"field along a": -2.58, "field along b": 4.92, "field along c": 4.1, "mean": 2.15}}, "r²SCAN with spin–orbit coupling": {"equal_mean_free_paths": {"field along a": -3.93, "field along b": 3.35, "field along c": 2.53, "mean": 0.652}, "equal_relaxation_times": {"field along a": -2.33, "field along b": 5.32, "field along c": 4.36, "mean": 2.45}}}, "its_mean_for_equal_paths": {"sign": "All 5 methods with a value have it positive, though they share that assumption.", "range_across_methods_1e-10_m3_C": 0.346, "as_percent_of_their_mean_size": 40.0}, "from_that_mean": {"r²SCAN": {"sign": "as of holes", "Hall_density_1e22_per_cm3": 7.01, "Hall_density_per_atom": 1.55, "Hall_mobility_for_each_nm_of_path_cm2_V_s": 0.457}, "PBEsol": {"sign": "as of holes", "Hall_density_1e22_per_cm3": 6.36, "Hall_density_per_atom": 1.41, "Hall_mobility_for_each_nm_of_path_cm2_V_s": 0.519}, "LAK": {"sign": "as of holes", "Hall_density_1e22_per_cm3": 8.29, "Hall_density_per_atom": 1.83, "Hall_mobility_for_each_nm_of_path_cm2_V_s": 0.385}, "HSE06": {"sign": "as of holes", "Hall_density_1e22_per_cm3": 6.26, "Hall_density_per_atom": 1.38, "Hall_mobility_for_each_nm_of_path_cm2_V_s": 0.508}, "r²SCAN with spin–orbit coupling": {"sign": "as of holes", "Hall_density_1e22_per_cm3": 9.58, "Hall_density_per_atom": 2.12, "Hall_mobility_for_each_nm_of_path_cm2_V_s": 0.33}}, "by_band_in_r²SCAN_for_equal_paths": {"about": "The bands near the Fermi level, upwards in energy, but for those with next to no part. Two that a screw axis sticks together on a face of the zone count as one.", "bands": [{"percent_of_the_conductivity": 14.6, "part_of_the_mean_Hall_coefficient_1e-10_m3_C": 1.92}, {"percent_of_the_conductivity": 85.3, "part_of_the_mean_Hall_coefficient_1e-10_m3_C": -1.03}]}, "magnetoresistance": {"about": "The rise of the resistivity in a field, in % and to no finer than 0.001, for equal paths. It depends only on the field times the path. A mean is over fields and currents along x, y and z. These values have no lab check.", "transverse_mean": {"r²SCAN": {"100 T nm": 1.5, "1000 T nm": 34.0}, "PBEsol": {"100 T nm": 1.7, "1000 T nm": 36.0}, "LAK": {"100 T nm": 1.5, "1000 T nm": 33.0}, "HSE06": {"100 T nm": 1.6, "1000 T nm": 34.0}, "r²SCAN with spin–orbit coupling": {"100 T nm": 1.5, "1000 T nm": 39.0}}, "longitudinal_mean": {"r²SCAN": {"100 T nm": 0.57, "1000 T nm": 12.0}, "PBEsol": {"100 T nm": 0.64, "1000 T nm": 12.0}, "LAK": {"100 T nm": 0.56, "1000 T nm": 12.0}, "HSE06": {"100 T nm": 0.62, "1000 T nm": 13.0}, "r²SCAN with spin–orbit coupling": {"100 T nm": 0.49, "1000 T nm": 11.0}}, "in_r²SCAN_at_100_T_nm": {"field along x": {"current along x": 0.39, "current along y": 1.1, "current along z": 2.5}, "field along y": {"current along x": 0.83, "current along y": 0.51, "current along z": 2.9}, "field along z": {"current along x": 0.69, "current along y": 1.3, "current along z": 0.81}}}, "Fermi_surface": {"r²SCAN": {"rho_lambda_1e-16_ohm_m2": {"along a": 16.4, "along b": 21.5, "along c": 21.7, "mean": 19.5}, "mean_speed_1e5_m_s": 8.26, "ballistic_conductance_1e15_S_m2": {"(001)": 0.356, "(100)": 0.42, "(010)": 0.331, "(110)": 0.42, "(101)": 0.413, "(011)": 0.367, "(111)": 0.411}}, "PBEsol": {"rho_lambda_1e-16_ohm_m2": {"along a": 16.4, "along b": 21.2, "along c": 19.8, "mean": 18.9}, "mean_speed_1e5_m_s": 7.85, "ballistic_conductance_1e15_S_m2": {"(001)": 0.378, "(100)": 0.423, "(010)": 0.338, "(110)": 0.422, "(101)": 0.424, "(011)": 0.388, "(111)": 0.422}}, "LAK": {"rho_lambda_1e-16_ohm_m2": {"along a": 16.1, "along b": 21.4, "along c": 22.6, "mean": 19.6}, "mean_speed_1e5_m_s": 8.3, "ballistic_conductance_1e15_S_m2": {"(001)": 0.347, "(100)": 0.423, "(010)": 0.329, "(110)": 0.424, "(101)": 0.412, "(011)": 0.36, "(111)": 0.412}}, "HSE06": {"rho_lambda_1e-16_ohm_m2": {"along a": 16.2, "along b": 20.6, "along c": 23.4, "mean": 19.6}, "mean_speed_1e5_m_s": 9.43, "ballistic_conductance_1e15_S_m2": {"(001)": 0.342, "(100)": 0.423, "(010)": 0.341, "(110)": 0.425, "(101)": 0.407, "(011)": 0.359, "(111)": 0.408}}, "r²SCAN with spin–orbit coupling": {"rho_lambda_1e-16_ohm_m2": {"along a": 16.4, "along b": 21.5, "along c": 22.6, "mean": 19.8}, "mean_speed_1e5_m_s": 8.14, "ballistic_conductance_1e15_S_m2": {"(001)": 0.344, "(100)": 0.418, "(010)": 0.331, "(110)": 0.418, "(101)": 0.409, "(011)": 0.36, "(111)": 0.407}}}, "at_0_K": {"Hall_coefficient_1e-10_m3_C": {"r²SCAN": {"equal_mean_free_paths": {"field along a": -3.91, "field along b": 3.3, "field along c": 2.46, "mean": 0.618}, "equal_relaxation_times": {"field along a": -2.31, "field along b": 5.15, "field along c": 4.35, "mean": 2.39}}}, "largest_change_of_a_component_with_finer_meshes_and_sheets_in_r²SCAN": {"equal_mean_free_paths": {"1e-10_m3_C": 0.004, "percent_of_the_largest_component": 0.1}, "equal_relaxation_times": {"1e-10_m3_C": 0.007, "percent_of_the_largest_component": 0.1}}}, "copper_calculated_likewise": {"Hall_coefficient_at_295_K_1e-10_m3_C": {"with_the_phonons'_scattering": {"r²SCAN": -0.399, "PBEsol": -0.389, "RPBE": -0.477}, "equal_mean_free_paths": {"r²SCAN": -0.357, "PBEsol": -0.358, "LAK": -0.35, "HSE06": -0.375}, "equal_relaxation_times": {"r²SCAN": -0.452, "PBEsol": -0.453, "LAK": -0.444, "HSE06": -0.472}}, "transverse_magnetoresistance_at_100_T_nm_percent": {"r²SCAN": 0.027, "PBEsol": 0.027, "LAK": 0.027, "HSE06": 0.028}}, "structure_in_r²SCAN": {"conventional_cell": {"lengths_A": [4.4232, 10.7616, 7.4373], "angles_deg": [90.0, 90.0, 90.0]}, "primitive_vectors_A": [[2.2116, -5.3808, 0.0], [2.2116, 5.3808, 0.0], [0.0, 0.0, 7.4373]], "fractional_sites": [["Ca", 0.9334, 0.0666, 0.25], ["Ca", 0.0666, 0.9334, 0.75], ["Cu", 0.2159, 0.7841, 0.25], ["Cu", 0.7841, 0.2159, 0.75], ["In", 0.6445, 0.3555, 0.0516], ["In", 0.3555, 0.6445, 0.5516], ["In", 0.6445, 0.3555, 0.4484], ["In", 0.3555, 0.6445, 0.9484]]}, "notes_on_the_results": {"doubts": ["In HSE06 the program warned of a possible lower state, with a gap or unpaired spins, though true metals can get that warning too. None was searched for."]}, "run_times": ["r²SCAN relaxation of the crystal, with a search for lower electronic states, in our DFT code (8 atoms): 275 s on 32 vCPUs (AMD EPYC 9755).", "r²SCAN Fermi sheets at 295 K, with their orbits in a magnetic field, in our DFT code (8 atoms): 119 s on 16 vCPUs (AMD EPYC).", "r²SCAN Fermi sheets at 0 K, with their orbits in a magnetic field, in our DFT code, 2 runs (8 atoms): 28 to 64 s each on 16 vCPUs (AMD EPYC).", "PBEsol Fermi sheets at 295 K, with their orbits in a magnetic field, in our DFT code (8 atoms): 131 s on 16 vCPUs (AMD EPYC).", "LAK Fermi sheets at 295 K, with their orbits in a magnetic field, in our DFT code (8 atoms): 127 s on 16 vCPUs (AMD EPYC).", "HSE06 Fermi sheets at 295 K, with their orbits in a magnetic field, in our DFT code (8 atoms): 592 s on 16 vCPUs (Intel Xeon).", "r²SCAN with spin–orbit coupling Fermi sheets at 295 K, with their orbits in a magnetic field, in our DFT code, in which at least one calculation stopped for want of memory: 181 s on 16 vCPUs (Intel Xeon).", "r²SCAN with spin–orbit coupling Fermi sheets at 295 K, with their orbits in a magnetic field, in our DFT code (8 atoms): 94 s on 16 vCPUs (Intel Xeon).", "r²SCAN with spin–orbit coupling Fermi sheets at 295 K, for the sum over their triangles, in our DFT code (8 atoms): 185 s on 16 vCPUs (Intel Xeon)."]}